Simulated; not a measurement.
{"formula": "PtCu", "space_group": "R-3m", "property": "core-level shift in X-ray photoemission", "of": {"line": "Pt 4f", "reference": "platinum, in space group 225"}, "method": {"name": "r²SCAN without spin–orbit coupling, with a core electron lifted to the Fermi level on one atom in a supercell of 50 atoms, and the valence electrons relaxed (ΔSCF). Our own script subtracts the reference crystal's result", "program": "VASP 6.6.1", "known_error": "In our tests on 43 lines of metals it missed the measured shifts by 0.3 eV on average, and Pd's and Pt's in intermetallics were about 0.6 too high."}, "notes": ["A positive shift is a higher binding energy than the reference's. The initial-state part is from the level's depth in the ground state, and the screening part is positive where the hole is screened less well than in the reference. Satellites, vibrations and surfaces are left out.", "The level's depth is from the crystal's own cell, and the screening part from two runs of the supercell with the same settings, with the hole and without. There the hole's atom is a species of its own, and the others may have softer PAW files.", "The reference was calculated at its measured structure."], "caution": "The crystal's structure or ground state is in some doubt; see the notes after the results.", "values": {"binding_energy_from_the_fermi_level_eV": 71.3, "binding_energy_shift_eV": 0.23, "initial_state_part_eV": -0.08, "screening_part_eV": 0.3, "counted_from": "the Fermi level", "reference_counted_from": "the Fermi level"}, "structure": {"cell": {"a": 2.72, "c": 12.748}, "sites": [["Pt", "3a", 0, 0, 0], ["Cu", "3b", 0, 0, 0.5]], "relaxed_in": "r²SCAN", "starting_structure": "a calculated one from the Materials Project"}, "ground_state": {"method": "r²SCAN", "program": "our DFT code", "energy_above_hull_meV_per_atom": 0, "magnetic_order": "none"}, "notes_on_the_results": {"notes": ["The remaining notes are on the crystal's structure and ground state.", "Learned potentials relaxed some other structures of this formula and put them higher, and DFT didn't calculate them, so one may still be lower."]}, "run_times": {"this_property": ["VASP, r²SCAN ground state with its core levels, 2 runs: 17 s (1 atom, 24×24×24 k-mesh) and 74 s (2 atoms, 8,788 k-points) on 16 vCPUs (AMD EPYC).", "VASP, r²SCAN ΔSCF core-level binding energy from a ground state and a core-hole run, 2 runs: 4.8 min (27 atoms, 4×4×4 k-mesh) and 15 min (50 atoms, 54 k-points) on 16 vCPUs.", "Together these used 5.7 vCPU-hours.", "Its runs, timed or not, include those on its reference."]}}